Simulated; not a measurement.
{"formula": "BaLaPt", "space_group": "P-3m1", "property": "orbital make-up of the electronic states", "method": {"name": "r²SCAN+rVV10, with Löwdin's projections of the states", "program": "our DFT code", "known_error": "In our tests on 61 crystals, our DFT code and VASP agreed within 0.05 eV on a centre and 1 point on a share nine times in ten, but another choice of orbitals often changes a share by 10 to 60% of itself, and typically moves a centre by 0.1 eV, or by 0.3 for an early metal's d and 0.7 for a metal's p."}, "notes": ["Our DFT code projects the states on free atoms' orbitals, made orthogonal by Löwdin's method, and our own script averages over energy, so counts and shares are approximate.", "A shell's centre is the mean energy of the middle 80% of its filled states, over all its element's atoms, and its marks are the means around their 10% and 90% points. Its count includes its share of the bonds, so a formally empty shell has one too.", "Energies are from the Fermi level, and states are counted down to −12 eV, or −17 for Ba 5p and La 5d. A shell may have gaps between its marks, so its centre is a mean and needn't be a level. Weight in a distant band can pull a mark far out, and the centre too.", "Densities of states are of both spins, and are converged to about 5%, except beside narrow peaks and in dips. Those at the Fermi level are averaged over about 0.1 eV, so beside a steep edge they take in its tail.", "The rest of the states lies in shells that aren't named, such as most elements' outer s, or in no orbital, as between the atoms. Most metals' empty p shells aren't projected on, so their neighbours' counts and shares take in part of that weight.", "The empty d shell of Ba is projected on for the shares, and not for the counts.", "The d shells of Ba and La are wide enough to take in part of the neighbours' states, so their weight in the filled states and at the Fermi level can be too high.", "The f shell of La is empty in the free atom, so its count is mixed in from other states, and its weight in the filled states and at the Fermi level depends much on the projection.", "These states are calculated without spin–orbit coupling, which would split Ba 5p and Pt 5d."], "caution": "The crystal's structure or ground state is in some doubt; see the notes after the results.", "structure": {"cell": {"a": 4.768, "c": 12.611}, "sites": [["Ba", "2c", 0, 0, 0.1852], ["La", "2d", "1/3", "2/3", 0.4072], ["Pt", "2d", "1/3", "2/3", 0.6613]], "relaxed_in": "r²SCAN+rVV10", "starting_structure": "a calculated one from the Alexandria database"}, "values": {"filled_shells": {"Ba 5p": {"electrons_per_atom": 5.9, "centre_eV": -14.51, "lower_mark_eV": -14.6, "upper_mark_eV": -14.4}, "La 5d": {"electrons_per_atom": 2.3, "centre_eV": -2.33, "lower_mark_eV": -4.2, "upper_mark_eV": -0.2}, "La 4f": {"electrons_per_atom": 0.2, "centre_eV": -3.04, "lower_mark_eV": -3.9, "upper_mark_eV": -0.3}, "Pt 5d": {"electrons_per_atom": 9.0, "centre_eV": -3.61, "lower_mark_eV": -4.0, "upper_mark_eV": -3.3}}, "states_at_the_fermi_level_per_eV_per_atom": 0.88, "mean_states_per_eV_per_atom_in_ranges_from_the_fermi_level": {"−1.5 to 0 eV": 0.64, "−0.3 to 0 eV": 0.8, "0 to 0.3 eV": 1.11, "0 to 1.5 eV": 1.33}, "shares_at_the_fermi_level_percent": {"La 5d": 44, "Ba 5d": 27, "Pt 5d": 4, "La 4f": 3, "the rest": 22}, "states_at_the_fermi_level_per_eV_per_atom_of_its_element": {"Ba 5d": 0.71, "La 5d": 1.15, "La 4f": 0.078, "Pt 5d": 0.11}}, "ground_state": {"method": "r²SCAN+rVV10", "program": "our DFT code", "energy_above_hull_meV_per_atom": 109, "magnetic_order": "none"}, "notes_on_the_results": {"notes": ["Within 1.5 eV of the Fermi level the density of states, per eV and atom and averaged over about 0.1 eV, is highest (1.92) at the upper end of that range. Within 1.5 eV of the Fermi level it is lowest (0.22) at the lower end of that range.", "The remaining notes are on the crystal's structure and ground state.", "Started from a learned potential's guess instead, DFT relaxes the crystal into another form, with space group P-3m1 and 39.63 Å³ per atom, which is 8 meV per atom lower, and which the energy above the hull doesn't count."]}, "run_times": {"this_property": ["Our DFT code, r²SCAN+rVV10 single point with density of states, 2 runs (6 atoms, 243 k-points, 1,536-point k-mesh for the density of states): 12 to 30 s each on 16 vCPUs.", "Of these, the runs added for the analysis of the shells (methods run: r²SCAN+rVV10) used 8.0 vCPU-minutes.", "Of these, the runs added for the analysis of the Fermi level (methods run: r²SCAN+rVV10) used 3.2 vCPU-minutes.", "A calculation may also rest on runs that weren't added for it."]}}